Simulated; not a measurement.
{"formula": "La2ZnAl3", "space_group": "Fmmm", "property": "plasma frequency and Fermi velocity", "method": {"name": "r²SCAN", "program": "The DFT code and BoltzTraP2 26.3.1", "known_error": "In our tests on 28 metals, its plasma frequencies missed the measured ones by 13% in the median and were mostly too high, most of all in the magnets Fe and FeSn, at 1.7 and 2.6 times the measured."}, "notes": ["BoltzTraP2 interpolated the bands from 823 irreducible k-points. The sums over the Fermi surface are at 300 K, without spin–orbit coupling. The plasma frequency is Drude's, unscreened. All electrons are taken to have one mean free path λ, which isn't calculated. Correlations that make electrons heavier are left out."], "values": {"plasma_frequency_eV": 3.05, "rms_fermi_velocity_1e5_m_per_s": 3.73, "resistivity_times_mean_free_path_1e-16_ohm_m2": 21.8, "lowest_plasma_frequency_eV": 2.99, "highest_plasma_frequency_eV": 3.16, "resistivity_times_mean_free_path_along_best_axis_1e-16_ohm_m2": 20.2, "resistivity_times_mean_free_path_along_worst_axis_1e-16_ohm_m2": 25.0}, "structure": {"cell": {"a": 8.034, "b": 9.193, "c": 15.891}, "sites": [["La", "8f", 0.25, 0.25, 0.25], ["La", "8g", 0.2458, 0, 0], ["Zn", "8i", 0, 0, 0.1673], ["Al", "8i", 0, 0, 0.3326], ["Al", "16m", 0, 0.2492, 0.4161]], "relaxed_in": "r²SCAN", "starting_structure": "a calculated one from the Alexandria database"}, "ground_state": {"method": "r²SCAN", "program": "dft", "energy_above_hull_meV_per_atom": 37, "magnetic_order": "none"}, "notes_on_the_results": {"notes": ["The plasma frequency is 3.16 eV along b, 2.99 along c and 2.99 along a, with a root mean square of 3.05. On their own k-mesh, these sums have 0.63 states per eV and atom at the Fermi level.", "The resistivity times λ is 20.2 × 10⁻¹⁶ Ω m² along a, 20.8 along b and 25.0 along c, with a harmonic mean of 21.8."]}, "run_times": {"this_property": ["r²SCAN single point with band energies, 7 runs (12 atoms, 189 k-points): from 9 s (bands at 54 k-points) to 40 s (bands at 823 k-points) on 16 vCPUs (AMD EPYC), summing to 2.8 min.", "BoltzTraP2, band interpolation and Boltzmann transport, 4 runs (12 atoms, 7 bands): from 3 s (54 irreducible k-points) to 7 s (823 irreducible k-points) on 4 vCPUs (AMD EPYC), summing to 16 s.", "Together these used 46 vCPU-minutes."]}}